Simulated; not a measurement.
{"material": "amorphous SiO₂/largely crystalline HfO₂ with an oxide layer of 75% Nb and 25% Sn", "family": "dipole layers between amorphous silica and largely crystalline hafnia", "design": {"dopant": "Nb", "codopant": "Sn", "share": 25}, "added_cations_1e14_per_cm2": {"Nb": 5.44, "Sn": 1.81}, "method": "Learned potentials made this structure. NEP89 quenched the two films, and PET-MAD relaxed them, and then, with every mass set to 25 u, melted the middle of the stack at 5000 K, held it at 3200 K for 4.5 ps, cooled it to 1400 K in 9 ps and then to 100 K, and relaxed it. r²SCAN at 500 eV (PAW, Γ point, dipole correction) then relaxed it for up to 12 steps, towards 0.12 eV/Å. Atoms tagged 0 stayed where the potentials put them, and those tagged 2 moved as one body. The undoped stacks' and crystalline oxides' values were calculated beforehand in the DFT code, with the same PAW files. A threshold shift is the vacuum step of a blank, which is the same stack with a layer of HfO₂, less this stack's.", "check_against_measurements": "This method missed its check: for six elements, differences between mean shifts were 0.32 V off, where 0.25 was allowed and predicting no change gives 0.44. That supports a large change's direction, and not its size. The other quantities are unchecked. No measured shift was compared for Nb. No measured shift was compared for Sn.", "limits": "There is no silicon channel, gate metal or fixed charge, and the layer was put at the interface by hand. The potentials have no explicit long-range electrostatics. PET-MAD's energies favour large dipoles more than r²SCAN's do, so it probably exaggerates differences between layers. The slab's free faces can set its gap. The melt's height is fixed by an assumed volume for each oxide, which the added thickness mostly repeats.", "note": "This is one small glass. Its step scatters from glass to glass by 0.6 to 1.2 V, depending on the layer, so only the mean of many is a prediction. A state's shares are as the DFT code divides it among the atoms, and another division would give other shares.", "zero_of_the_shifts": "The blank only adds HfO₂ to HfO₂, which should shift nothing, yet its vacuum step lies 0.26 ± 0.05 V from that of the stack with no layer, for an unknown cause. So the zero of these shifts is unsure by about that much, and those from the blank were mostly more negative than the measured ones. This layer's mean shift is negative from the blank and positive from the stack with no layer, so the calculation doesn't show which way it moves a threshold.", "threshold_shift_of_all_cells_V": {"mean": -0.261, "standard_error": 0.077, "cells": 123, "mean_from_the_stack_with_no_layer": 0.012}, "r2SCAN": {"vacuum_step_hafnia_less_silica_eV": -0.821, "slab_gap_eV": 2.364, "highest_filled_state_shares": {"O": 0.94, "Si": 0.0, "Hf": 0.05, "Nb": 0.0, "Sn": 0.0}, "lowest_empty_state_shares": {"O": 0.46, "Si": 0.02, "Hf": 0.02, "Nb": 0.18, "Sn": 0.33}, "threshold_shift_V": -0.35, "largest_force_left_eV_per_angstrom": 0.112, "dopants": {"Nb": {"effective_coordination_number": 4.5, "oxygen_bond_angstrom": 1.904, "share_of_its_oxygens_on_Si": 0.0, "share_of_its_oxygens_on_Hf": 0.62}, "Sn": {"effective_coordination_number": 4.9, "oxygen_bond_angstrom": 2.034, "share_of_its_oxygens_on_Si": 0.22, "share_of_its_oxygens_on_Hf": 0.22}}, "Si_O_Si_bridges": 47, "oxygens_on_one_Si": 2, "O_O_bonds": 0}, "structure_from_the_learned_potentials": {"cell_angstrom": [10.5, 10.5, 30.0], "elements": "O O O O O Si Si O O O O O O O Si O O Si O O O Si Si Si Si O O Si O O O Si O Si O O O O O O O Si O O O Si O Si O O Si Si O O Si O Si O O Si Si O O O Si O Si O O Si O Si Hf Hf Hf Hf Hf O O O O Hf O O Hf O Hf Hf Hf O O O O Hf O Hf O O O O O O O O O O O O O O O Hf Hf O Hf O Hf O O O Hf O Hf O O O O Hf O Hf O Hf Hf Hf O O O O O O O O O Hf O Nb O O O O O O Nb Nb O O O O O O O Nb Nb O O Sn O Sn O Nb O", "tags": "111011110011111000011110100010110000011011011000010000010010110001100001212121212122212122111222111222212211211212212212111122111111212212212211111111111111111111111111111", "positions_angstrom": [[7.291, 10.067, 11.776], [2.304, 7.559, 10.545], [2.23, 4.598, 10.204], [6.349, 4.383, 5.947], [6.802, 8.979, 9.446], [3.207, 7.212, 11.853], [1.974, 4.525, 11.802], [4.712, 6.844, 11.434], [3.03, 7.819, 6.3], [0.044, 4.913, 8.678], [10.479, 0.114, 10.398], [8.001, 4.872, 14.545], [9.504, 10.099, 13.116], [6.499, 5.016, 11.661], [2.88, 10.077, 12.178], [4.617, 9.996, 6.468], [5.6, 1.878, 5.954], [1.66, 4.864, 8.734], [2.139, 3.711, 7.702], [5.875, 9.618, 14.572], [7.317, 7.487, 11.58], [6.755, 3.441, 11.632], [2.477, 8.853, 9.589], [7.954, 4.515, 6.212], [6.21, 6.443, 11.02], [3.749, 8.804, 8.648], [10.024, 2.492, 7.633], [2.183, 3.877, 6.081], [6.655, 2.868, 10.106], [4.959, 3.397, 8.027], [1.407, 10.37, 12.702], [9.74, 3.202, 11.629], [3.728, 3.622, 5.651], [8.817, 10.15, 6.348], [9.662, 0.844, 5.616], [1.021, 2.878, 5.486], [1.15, 9.013, 8.646], [5.565, 2.742, 12.488], [6.382, 6.394, 9.411], [2.187, 6.271, 8.139], [0.345, 4.349, 12.011], [4.099, 2.261, 11.932], [5.723, 0.973, 8.426], [9.213, 8.594, 10.097], [2.801, 10.096, 10.558], [6.803, 7.678, 8.498], [1.872, 5.429, 5.672], [10.202, 9.527, 9.13], [5.679, 7.827, 7.329], [3.859, 0.798, 12.587], [5.149, 3.364, 6.399], [10.038, 2.383, 6.005], [9.385, 9.998, 7.849], [8.171, 4.303, 7.827], [5.798, 0.552, 6.844], [4.186, 2.204, 10.302], [9.48, 3.697, 8.575], [8.848, 3.365, 5.465], [10.392, 1.896, 12.254], [4.233, 8.568, 7.134], [7.732, 8.866, 10.79], [9.375, 3.132, 10.067], [7.244, 10.468, 6.464], [8.555, 5.945, 5.695], [9.135, 7.288, 6.414], [2.886, 3.283, 12.336], [5.38, 2.353, 9.21], [8.223, 7.359, 7.773], [0.26, 7.228, 6.592], [1.817, 6.752, 6.627], [8.934, 8.699, 5.613], [10.497, 0.292, 12.052], [0.925, 1.398, 24.098], [5.111, 5.063, 20.449], [3.52, 3.149, 23.014], [0.238, 8.247, 20.45], [8.768, 6.649, 22.99], [6.317, 3.259, 20.61], [2.403, 4.897, 22.718], [8.733, 6.514, 16.962], [7.648, 4.9, 22.706], [2.5, 3.154, 19.334], [4.89, 3.153, 24.487], [7.332, 10.143, 24.524], [6.184, 1.397, 24.11], [6.318, 1.92, 18.564], [3.52, 6.65, 23.011], [7.739, 3.28, 19.11], [8.766, 10.148, 22.989], [2.077, 3.146, 24.535], [9.034, 6.508, 20.9], [6.371, 6.704, 20.64], [4.025, 4.398, 18.762], [6.185, 4.898, 24.107], [10.135, 3.148, 24.465], [0.929, 4.896, 24.1], [5.215, 3.626, 16.308], [9.14, 10.032, 17.153], [3.762, 3.213, 20.936], [4.93, 1.405, 22.528], [4.93, 8.399, 22.527], [7.334, 6.649, 24.521], [2.075, 6.649, 24.527], [3.761, 10.062, 20.779], [7.649, 8.398, 22.703], [10.177, 1.402, 22.509], [8.995, 3.151, 20.791], [1.079, 3.148, 20.768], [10.178, 8.402, 22.51], [7.879, 3.138, 16.925], [9.25, 8.301, 19.118], [6.186, 8.396, 24.105], [5.053, 8.338, 20.147], [7.333, 3.15, 24.523], [0.929, 8.4, 24.098], [4.439, 6.918, 18.457], [3.518, 10.152, 23.01], [4.889, 10.152, 24.482], [3.887, 6.677, 20.924], [2.074, 10.149, 24.531], [2.482, 10.351, 19.067], [8.925, 10.32, 20.785], [5.201, 1.473, 20.371], [6.52, 10.347, 17.12], [10.136, 6.65, 24.465], [4.889, 6.65, 24.487], [9.064, 1.484, 18.758], [6.252, 1.877, 16.555], [4.424, 0.959, 16.032], [7.855, 6.688, 19.252], [6.023, 6.499, 16.091], [10.495, 4.882, 20.492], [8.766, 3.149, 22.99], [10.288, 1.408, 20.444], [2.402, 1.401, 22.715], [10.177, 4.897, 22.512], [1.153, 4.536, 18.497], [2.404, 8.402, 22.717], [4.928, 4.903, 22.527], [6.256, 10.252, 20.204], [10.133, 10.154, 24.464], [7.648, 1.398, 22.712], [6.563, 5.049, 18.673], [7.906, 9.939, 18.93], [1.118, 1.609, 18.744], [2.916, 7.599, 17.496], [1.894, 8.331, 19.001], [3.685, 1.532, 18.986], [8.246, 3.262, 12.322], [3.31, 8.594, 12.718], [1.001, 10.201, 20.484], [10.29, 1.802, 15.647], [0.009, 5.461, 17.259], [10.46, 0.76, 17.184], [4.098, 9.321, 18.194], [2.479, 5.907, 12.508], [6.727, 8.276, 18.743], [3.297, 5.814, 16.523], [10.347, 4.458, 15.761], [3.502, 8.437, 15.924], [9.202, 4.958, 18.837], [4.877, 5.211, 17.179], [7.722, 6.531, 15.381], [8.045, 8.087, 14.472], [7.536, 1.49, 14.808], [7.65, 10.04, 13.762], [1.052, 6.92, 16.962], [8.837, 3.114, 15.17], [1.079, 6.477, 20.559], [4.94, 9.739, 16.201], [1.483, 10.233, 17.152]]}, "structure_after_r2SCAN": {"cell_angstrom": [10.5, 10.5, 30.0], "elements": "O O O O O Si Si O O O O O O O Si O O Si O O O Si Si Si Si O O Si O O O Si O Si O O O O O O O Si O O O Si O Si O O Si Si O O Si O Si O O Si Si O O O Si O Si O O Si O Si Hf Hf Hf Hf Hf O O O O Hf O O Hf O Hf Hf Hf O O O O Hf O Hf O O O O O O O O O O O O O O O Hf Hf O Hf O Hf O O O Hf O Hf O O O O Hf O Hf O Hf Hf Hf O O O O O O O O O Hf O Nb O O O O O O Nb Nb O O O O O O O Nb Nb O O Sn O Sn O Nb O", "tags": "111011110011111000011110100010110000011011011000010000010010110001100001212121212122212122111222111222212211211212212212111122111111212212212211111111111111111111111111111", "positions_angstrom": [[7.387, 10.171, 11.652], [2.335, 7.553, 10.531], [2.218, 4.597, 10.207], [6.349, 4.383, 5.947], [6.814, 9.008, 9.391], [3.222, 7.182, 11.843], [1.95, 4.518, 11.805], [4.711, 6.702, 11.463], [3.03, 7.819, 6.3], [0.044, 4.913, 8.678], [10.516, 0.108, 10.37], [8.059, 4.785, 14.283], [9.578, 9.992, 13.016], [6.692, 5.043, 11.637], [2.939, 10.076, 12.151], [4.617, 9.996, 6.468], [5.6, 1.878, 5.954], [1.66, 4.864, 8.734], [2.139, 3.711, 7.702], [5.901, 9.42, 14.226], [7.262, 7.576, 11.554], [6.776, 3.447, 11.619], [2.477, 8.855, 9.583], [7.954, 4.515, 6.212], [6.234, 6.444, 11.024], [3.749, 8.804, 8.648], [10.024, 2.492, 7.633], [2.183, 3.877, 6.081], [6.647, 2.879, 10.098], [4.959, 3.397, 8.027], [1.473, 10.367, 12.691], [9.755, 3.149, 11.599], [3.728, 3.622, 5.651], [8.817, 10.15, 6.348], [9.662, 0.844, 5.616], [1.021, 2.878, 5.486], [1.15, 9.013, 8.646], [5.54, 2.836, 12.475], [6.374, 6.41, 9.414], [2.187, 6.271, 8.139], [0.324, 4.32, 11.998], [4.097, 2.286, 11.926], [5.723, 0.973, 8.426], [9.223, 8.581, 10.075], [2.813, 10.104, 10.537], [6.803, 7.678, 8.498], [1.872, 5.429, 5.672], [10.202, 9.527, 9.13], [5.679, 7.827, 7.329], [3.913, 0.804, 12.554], [5.149, 3.364, 6.399], [10.038, 2.383, 6.005], [9.385, 9.998, 7.849], [8.171, 4.303, 7.827], [5.798, 0.552, 6.844], [4.182, 2.213, 10.297], [9.48, 3.697, 8.575], [8.848, 3.365, 5.465], [10.427, 1.858, 12.226], [4.233, 8.568, 7.134], [7.744, 8.912, 10.727], [9.366, 3.108, 10.051], [7.244, 10.468, 6.464], [8.555, 5.945, 5.695], [9.135, 7.288, 6.414], [2.862, 3.274, 12.331], [5.375, 2.354, 9.208], [8.223, 7.359, 7.773], [0.26, 7.228, 6.592], [1.817, 6.752, 6.627], [8.934, 8.699, 5.613], [10.563, 0.256, 12.019], [0.981, 1.283, 23.705], [5.165, 4.948, 20.057], [3.575, 3.033, 22.62], [0.297, 8.109, 20.07], [8.824, 6.533, 22.597], [6.373, 3.155, 20.213], [2.459, 4.782, 22.325], [8.808, 6.382, 16.642], [7.704, 4.784, 22.312], [2.574, 3.007, 18.935], [4.946, 3.037, 24.094], [7.388, 10.027, 24.13], [6.24, 1.281, 23.716], [6.443, 1.738, 18.23], [3.576, 6.535, 22.617], [7.809, 3.174, 18.736], [8.822, 10.033, 22.596], [2.132, 3.03, 24.141], [9.122, 6.409, 20.504], [6.44, 6.574, 20.252], [4.093, 4.254, 18.368], [6.241, 4.783, 23.714], [10.19, 3.032, 24.072], [0.985, 4.78, 23.707], [5.277, 3.504, 15.944], [9.151, 9.922, 16.739], [3.818, 3.086, 20.537], [4.985, 1.289, 22.135], [4.986, 8.283, 22.133], [7.389, 6.533, 24.128], [2.131, 6.533, 24.134], [3.814, 9.943, 20.393], [7.705, 8.282, 22.309], [10.232, 1.286, 22.115], [9.06, 3.028, 20.4], [1.148, 3.014, 20.374], [10.233, 8.287, 22.117], [7.93, 3.021, 16.585], [9.316, 8.204, 18.733], [6.242, 8.28, 23.712], [5.117, 8.215, 19.776], [7.389, 3.034, 24.13], [0.984, 8.284, 23.705], [4.495, 6.775, 18.082], [3.574, 10.036, 22.616], [4.945, 10.036, 24.088], [3.946, 6.555, 20.53], [2.13, 10.033, 24.138], [2.537, 10.221, 18.692], [8.965, 10.226, 20.391], [5.264, 1.348, 19.995], [6.536, 10.2, 16.753], [10.191, 6.534, 24.071], [4.945, 6.534, 24.093], [9.17, 1.364, 18.353], [6.284, 1.743, 16.23], [4.484, 0.845, 15.631], [7.925, 6.58, 18.87], [6.075, 6.425, 15.768], [10.579, 4.753, 20.118], [8.822, 3.034, 22.597], [10.359, 1.289, 20.053], [2.457, 1.285, 22.322], [10.233, 4.781, 22.119], [1.236, 4.388, 18.099], [2.46, 8.286, 22.324], [4.983, 4.788, 22.134], [6.301, 10.116, 19.839], [10.189, 10.039, 24.07], [7.704, 1.282, 22.319], [6.632, 4.936, 18.278], [7.953, 9.828, 18.556], [1.205, 1.464, 18.352], [2.966, 7.47, 17.132], [1.976, 8.198, 18.661], [3.775, 1.389, 18.586], [8.258, 3.128, 12.299], [3.381, 8.586, 12.658], [1.044, 10.073, 20.094], [10.331, 1.697, 15.291], [0.086, 5.329, 16.896], [10.507, 0.617, 16.803], [4.152, 9.173, 17.816], [2.436, 5.911, 12.502], [6.788, 8.16, 18.377], [3.361, 5.699, 16.133], [10.422, 4.339, 15.388], [3.509, 8.33, 15.562], [9.287, 4.832, 18.466], [4.943, 5.095, 16.798], [7.783, 6.448, 15.085], [8.158, 8.015, 14.24], [7.559, 1.36, 14.549], [7.72, 9.953, 13.623], [1.115, 6.801, 16.628], [8.89, 3.01, 14.845], [1.157, 6.344, 20.179], [4.959, 9.612, 15.835], [1.517, 10.061, 16.788]]}, "run_times": ["melt and quench of 2 cells with the learned potential PET-MAD, 64 runs (171 atoms): 3,361 to 6,929 s each on 4 vCPUs (AMD EPYC, Intel Xeon).", "r²SCAN relaxation, 128 runs (171 atoms): 155 to 892 s each on 16 vCPUs (AMD EPYC, Intel Xeon).", "HSE06 single point, 4 runs (171 atoms): 633 to 824 s each on 16 vCPUs (AMD EPYC, Intel Xeon)."]}